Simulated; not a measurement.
{"formula": "La6SiP4", "space_group": "Cmcm", "property": "relaxed structure and formation energy", "method": {"name": "r²SCAN+rVV10", "program": "dft"}, "notes": ["A learned potential took the relaxation's first steps, and DFT finished it. No distortion of lower symmetry was looked for, except any that an order of spins or orbitals brings, so the crystal may be unstable against one.", "The states at the Fermi level are averaged over about 0.1 eV.", "A label such as La1 counts that element's sites, in the structure's order.", "The formation energy is relative to double hcp La, diamond Si and black P (measured enthalpies usually start from red P or else from white P, which lies higher).", "Our list of phases has no other structure of this formula, so none was compared."], "structure": {"cell": {"a": 4.266, "b": 13.978, "c": 21.474}, "sites": [["La", "4a", 0, 0, 0], ["La", "4c", 0, 0.1813, 0.25], ["La", "8f", 0, 0.2751, 0.5828], ["La", "8f", 0, 0.4528, 0.1644], ["Si", "4c", 0, 0.8374, 0.25], ["P", "8f", 0, 0.0896, 0.1273], ["P", "8f", 0, 0.3623, 0.0431]], "relaxed_in": "r²SCAN+rVV10", "before_relaxation": {"source": "a calculated one from the Alexandria database", "space_group": "Cmcm", "cell": {"a": 4.266, "b": 14.01, "c": 21.379}, "sites": [["La", "4a", 0, 0, 0], ["La", "4c", 0, 0.1854, 0.25], ["La", "8f", 0, 0.2747, 0.583], ["La", "8f", 0, 0.4524, 0.1633], ["Si", "4c", 0, 0.8379, 0.25], ["P", "8f", 0, 0.0895, 0.1286], ["P", "8f", 0, 0.3622, 0.0428]]}}, "values": {"formation_energy_eV_per_atom": -1.49, "energy_above_hull_meV_per_atom": 2, "cohesive_energy_eV_per_atom": 5.52, "band_gap_eV": 0.0, "states_at_fermi_level_per_eV_per_atom": 0.32, "unenhanced_sommerfeld_coefficient_mJ_per_K2_per_mol_of_atoms": 0.76, "density_g_per_cm3": 5.11, "volume_Å3_per_atom": 29.1, "magnetic_order": "antiferromagnetic", "kind_of_order_is_decided_in_this_method": true, "net_moment_μB_per_formula_unit": 0.0, "dimensions_of_bonding": 3, "is_polar": false, "nearest_neighbours_Å": {"La–P": 2.9, "La–Si": 3.05}, "neighbours": {"La1": "6 P (2 at 3.01 and 4 at 3.02 Å) [LaP₆ octahedron]", "La2": "2 P at 2.93 Å and 2 Si at 3.05 Å [LaP₂Si₂, with angles of 89, 108 and 128°]", "La3": "5 P (1 at 2.97, 2 at 2.99 and 2 at 3.01 Å) and 1 Si at 3.92 Å [LaP₅ square pyramid]", "La4": "3 P (1 at 2.90 and 2 at 2.97 Å), 2 Si at 3.24 Å and 1 La at 3.68 Å", "Si": "8 La (2 at 3.05, 4 at 3.24 and 2 at 3.92 Å)", "P1 and P2": "6 La at 2.90 to 3.02 Å"}, "lowest_mixture_of_other_formulas": [{"formula": "LaP", "space_group": "Fm-3m", "share_of_atoms": 0.424, "formation_energy_eV_per_atom": -1.819, "structure_is_from": "the Materials Project"}, {"formula": "La6P5", "space_group": "C2/m", "share_of_atoms": 0.333, "formation_energy_eV_per_atom": -1.663, "structure_is_from": "Alexandria"}, {"formula": "La5Si3", "space_group": "I4/mcm", "share_of_atoms": 0.242, "formation_energy_eV_per_atom": -0.685, "structure_is_from": "the Materials Project"}], "energy_above_that_mixture_meV_per_atom": 2}, "notes_on_the_results": {"notes": ["The hull is built from a list of measured and predicted phases of these elements, in the same method. Most of those were relaxed by a learned potential and then loosely by DFT, which in a few left the potential's cell as it was. Unlike the crystal, the competing phases and elements weren't searched for opposed orders of spins that no one atom holds, which could lower some of them.", "Through its 2 to 6 P, each La shares edges with 0 to 12 La, and corners with 6 to 10 La (La–P–La 91 to 179°). That count leaves out Si.", "The relaxed crystal is itself among the listed phases, one from Alexandria.", "Each spin is spread over several atoms or lies between them. The spin density's absolute value adds up to 0.86 μB per formula unit, and the moments within atomic spheres, without their signs, to 0.21. The state that counts as parallel spins has a net moment of 0.77 μB per formula unit. DFT often gives a metal weak moments that the real one lacks, so this one's may not be real."], "on_the_method": {"known_error": "On compounds with a large volume per atom in our tests, it missed measured formation enthalpies by 0.06 eV per atom and volumes by 1.7% on average. Its competing phases and elements may have used any of our builds. Put on one zero, their energies agreed within 0.13 meV per atom in nine of ten, but about one magnetic run in fifty ended in another state."}}, "run_times": {"relaxation_and_ground_state": ["The learned potential PET-MAD, first guess at the structure, which DFT may not use (22 atoms): 12 s on 4 vCPUs (Intel Xeon).", "r²SCAN+rVV10 single point, 11 runs: from 11 s (22 atoms, 54 k-points, light settings) to 71 s (44 atoms, 48 k-points, spin-polarised, light settings) on 16 vCPUs (AMD EPYC), summing to 5.9 min.", "r²SCAN+rVV10 relaxation, 2 runs (22 atoms, 96 k-points, 5 steps): 31 s and 74 s (spin-polarised) on 16 vCPUs (AMD EPYC).", "r²SCAN+rVV10 single point, 28 runs (spin-polarised): from 32 s (22 atoms, 40 k-points, light settings) to 5.5 min (22 atoms, 384 k-points) on 16 vCPUs (Intel Xeon), summing to 54 min.", "r²SCAN+rVV10 single point with band energies (22 atoms, 160 k-points, bands at 122 k-points, spin-polarised): 7.6 min on 16 vCPUs (Intel Xeon).", "Together these used 18 vCPU-hours."]}}